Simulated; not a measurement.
{"conductor": "NbAs (TaAs type)", "space_group": "I4_1md (109)", "shape": "a free-standing wire along [110]", "atoms_in_the_bare_cut's_repeat": "Nb2As2", "nominal_diameter_nm_at_r²SCAN's_lattice": 0.43, "series": ["The wires of NbAs (TaAs type) along [110]"], "about": "The ballistic conductance counts the channels that are open along the current, with the atoms at rest. It's the most that this perfect periodic structure could pass, with ideal contacts, and isn't a resistivity: a real line conducts far less once it's longer than a mean free path, and roughness can scatter its surface's states most.", "method": "Plane-wave PAW DFT in VASP, in r²SCAN, PBEsol and RPBE, at 450 eV, with the datasets As and Nb_pv, about 11 Å of vacuum and no dipole correction. The structure is r²SCAN's, and in PBEsol and RPBE it's scaled evenly to that method's own bulk volume, without being relaxed again. The self-consistent run, which gives the work function, has a Gaussian smearing of 0.06 eV, and k-points that span 60 Å or more. In its fixed potential we took the bands and their slopes at 80 k-points in r²SCAN, on a mesh that is 10 times as fine near the Fermi level. Our own script then continued each level linearly across its cell of that mesh, found the chemical potential at 300 K, and averaged the number of open channels over the electrons' energies. The bulk's values are calculated likewise, along the same direction, with our tests' finer mesh and shorter step, which may still leave them a few per cent too high. The nominal diameter and cross-section are those of a cylinder that holds the conductor's atoms at the bulk's mean volume for an atom. The excess energy is at 0 K, over as much of the bulk crystal as its atoms make. 1 fΩ m² is 10⁻¹⁵ Ω m², and one quantum is 77.5 µS.", "structure_found_by": "Of the round cuts of about this diameter through the crystal, we took the one that breaks the fewest bonds for its girth and keeps near the formula, by a count of bonds and not by DFT. It keeps r²SCAN's bulk lattice along its axis, in the shortest repeat. PBEsol relaxed all its atoms, both as cut and from a shaken start with no symmetry. The shaken one ended 0.094 eV lower, and r²SCAN then relaxed that. Longer repeats and other packings weren't searched, so it needn't be the lowest form, and a real wire might reconstruct or break up. r²SCAN's relaxation has 0.1 eV of smearing, and k-points that span 40 Å or more. With those it also tried a start with parallel moments and one with mixed signs. The cell is 0.231 eV lower with moments, so it was relaxed again with them, and the other methods start from those. Each method's final run also started from larger moments, whose state is taken, with no further relaxation, if it's over 3 meV lower. r²SCAN was also searched again with its final run's settings, from parallel and mixed moments, and the lowest settled state is taken if it's over 3 meV lower, in that method alone and with no further relaxation. Another magnetic order may be lower still.", "tests": "Our sums gave free electrons' exact conductance within 1% in one, two and three dimensions, but they can miscount at a node or a small gap, usually upwards, unless the mesh there is very fine. Several metals' bulk conductances are within about 1% of those that a second code, our DFT code, gave by another method, and CoSi's and CuAl2's within 3%. A finer mesh moved most tested bulks' by at most about 1%. In six wires, of Cu, Ru, Mo, NiAl, CoSi and NbAs, a cutoff of 600 eV, 5 Å more vacuum or denser k-points in the self-consistent run moved r²SCAN's conductance by at most 1.3%, its excess energy by 0.2% and its work function by 0.09 eV (2%). Two other settings matter more. ", "lab_check": "The conductance hasn't been checked against measurements. The work functions missed our check, on 24 clean faces of ten elements, in films of 1.5 nm or more, against Derry, Kern and Worth's recommended values (as arXiv:1902.07811 quotes them). On average r²SCAN's were 0.28 eV (5.9%) off, PBEsol's 0.20 eV (4.2%) and RPBE's 0.41 eV (8.7%), mostly too low, where our mark was 5%. Their changes between faces were 38 to 43% off, against a mark of 35%, though about 89% had the right sign.", "doubts": ["Some of these results are doubtful; see the notes after them."], "results": {"r²SCAN": {"ballistic_conductance_along": {"[110]": {"in_quanta_of_2e2_over_h": 1.5, "per_area_of_the_cross_section_per_fOhm_m2": 0.804, "the_bulk's_per_fOhm_m2": 0.0521, "over_the_bulk's": 15.4, "quanta_with_the_chemical_potential_shifted_by_eV": {"-0.2": 1.48, "-0.1": 1.5, "+0.1": 1.51, "+0.2": 1.73}, "percent_in_the_up_spin": 67, "conductivity_over_the_bulk's_if_all_states_had_one_lifetime": 31.9}}, "density_of_states_at_the_chemical_potential_per_eV_and_atom_of_the_conductor": 0.259, "the_bulk's_density_of_states": 0.0445, "work_function_eV": 4.48, "excess_energy_eV_per_atom": 1.684, "excess_energy_per_nominal_surface_J_m2": 1.63, "moments_in_the_atoms'_spheres_muB": {"least": -0.82, "most": 1.24, "sum": 0.4}}, "PBEsol": {"lengths_scaled_by": 0.9915, "ballistic_conductance_along": {"[110]": {"in_quanta_of_2e2_over_h": 1.71, "per_area_of_the_cross_section_per_fOhm_m2": 0.931, "the_bulk's_per_fOhm_m2": 0.0565, "over_the_bulk's": 16.5, "quanta_with_the_chemical_potential_shifted_by_eV": {"-0.2": 1.62, "-0.1": 1.51, "+0.1": 2.2, "+0.2": 2.07}, "percent_in_the_up_spin": 59, "conductivity_over_the_bulk's_if_all_states_had_one_lifetime": 27.2}}, "density_of_states_at_the_chemical_potential_per_eV_and_atom_of_the_conductor": 0.568, "the_bulk's_density_of_states": 0.0483, "work_function_eV": 4.51, "excess_energy_eV_per_atom": 1.956, "excess_energy_per_nominal_surface_J_m2": 1.93, "moments_in_the_atoms'_spheres_muB": {"least": -0.7, "most": 1.05, "sum": 0.36}}, "RPBE": {"lengths_scaled_by": 1.0074, "ballistic_conductance_along": {"[110]": {"in_quanta_of_2e2_over_h": 1.58, "per_area_of_the_cross_section_per_fOhm_m2": 0.834, "the_bulk's_per_fOhm_m2": 0.0556, "over_the_bulk's": 15.0, "quanta_with_the_chemical_potential_shifted_by_eV": {"-0.2": 1.48, "-0.1": 1.5, "+0.1": 2.12, "+0.2": 2.05}, "percent_in_the_up_spin": 63, "conductivity_over_the_bulk's_if_all_states_had_one_lifetime": 28.4}}, "density_of_states_at_the_chemical_potential_per_eV_and_atom_of_the_conductor": 0.428, "the_bulk's_density_of_states": 0.0529, "work_function_eV": 4.34, "excess_energy_eV_per_atom": 1.464, "excess_energy_per_nominal_surface_J_m2": 1.4, "moments_in_the_atoms'_spheres_muB": {"least": -0.77, "most": 1.16, "sum": 0.39}}, "PBEsol+SOC": {"no_result": "It's magnetic in PBEsol, and we added spin–orbit coupling only where there are no moments."}}, "agreement_on_the_conductance_per_area": {"[110]": {"range_across_methods_as_percent_of_their_mean": 15, "it_is": "above the bulk's in every method"}}, "inside_the_wire": {"about": "In r²SCAN. The shares of the conductance along [110] weigh each state by its projections on the atoms' spheres, which favour d orbitals.", "a_bond_joins_atoms_of_the_ideal_cut_within_A": 3.16, "percent_of_the_bulk's_bonds_lost": 50, "mean_change_in_a_bond's_length_percent": -3.6, "widest_distance_across_between_nuclei_A": 3.2, "percent_of_atoms_that_lost_a_bond": 100, "percent_of_the_conductance_on_those": 100}, "structure_in_r²SCAN": {"repeat_A": [[4.9062, 0.0, 0.0]], "currents'_directions": {"[110]": [1.0, 0.0, 0.0]}, "atoms_A": [["Nb", 3.709, 4.303, 5.75], ["Nb", 1.248, 2.536, 5.594], ["As", 1.256, 4.981, 6.026], ["As", 3.702, 1.827, 5.958]], "their_moments_muB": [1.19, -0.88, -0.01, -0.01]}, "notes_on_the_results": {"doubts": ["It has moments in r²SCAN, unlike the bulk in these runs. r²SCAN tends to overestimate a metal's moments, so they may be too large or spurious."]}, "run_times": ["r²SCAN relaxation of a bulk crystal, in VASP, 2 runs (4 atoms): 49 to 277 s each on 16 vCPUs (AMD EPYC).", "r²SCAN bands of a bulk crystal, in VASP (4 atoms): 8,225 s on 32 vCPUs (AMD EPYC).", "PBEsol relaxation of a bulk crystal, in VASP, 2 runs (4 atoms): 22 to 97 s each on 16 vCPUs (AMD EPYC, Intel Xeon).", "PBEsol bands of a bulk crystal, in VASP (4 atoms): 2,937 s on 32 vCPUs (AMD EPYC).", "RPBE relaxation of a bulk crystal, in VASP, 2 runs (4 atoms): 27 to 112 s each on 16 vCPUs (AMD EPYC, Intel Xeon).", "RPBE bands of a bulk crystal, in VASP (4 atoms): 5,113 s on 32 vCPUs (AMD EPYC).", "PBEsol bands with spin–orbit coupling of a bulk crystal, in VASP (4 atoms): 16,429 s on 32 vCPUs (AMD EPYC).", "PBEsol relaxation of a wire, in VASP, 2 runs (4 atoms): 51 to 64 s each on 16 vCPUs (AMD EPYC).", "r²SCAN relaxation of a wire, in VASP, 2 runs (4 atoms): 83 to 199 s each on 16 vCPUs (AMD EPYC, Intel Xeon).", "r²SCAN single point of a wire, in VASP, 5 runs (4 atoms): 73 to 181 s each on 16 vCPUs (AMD EPYC, Intel Xeon).", "r²SCAN relaxation of a wire, in VASP, which ended unfinished, 2 runs (4 atoms): 349 to 422 s each on 16 vCPUs (AMD EPYC).", "r²SCAN bands of a wire, in VASP (4 atoms): 1,193 s on 16 vCPUs (Intel Xeon).", "r²SCAN single point of a bulk crystal, in VASP (4 atoms): 190 s on 16 vCPUs (AMD EPYC).", "PBEsol bands of a wire, in VASP (4 atoms): 204 s on 16 vCPUs (Intel Xeon).", "PBEsol single point of a wire, in VASP (4 atoms): 40 s on 16 vCPUs (AMD EPYC).", "PBEsol single point of a bulk crystal, in VASP (4 atoms): 62 s on 16 vCPUs (AMD EPYC).", "RPBE bands of a wire, in VASP (4 atoms): 222 s on 16 vCPUs (AMD EPYC).", "RPBE single point of a wire, in VASP (4 atoms): 56 s on 16 vCPUs (AMD EPYC).", "RPBE single point of a bulk crystal, in VASP (4 atoms): 64 s on 16 vCPUs (AMD EPYC)."]}